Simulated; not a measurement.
{"formula": "KAgCO3", "space_group": "Ibca", "property": "relaxed structure and formation energy", "method": {"name": "r²SCAN", "program": "dft", "known_error": "On oxides and halides in our tests, it missed measured formation enthalpies by 0.07 eV per atom and volumes by 1% on average. Its competing phases and elements may have used any of our builds. Put on one zero, their energies agreed within 0.13 meV per atom in nine of ten, but about one magnetic run in fifty ended in another state."}, "notes": ["The hull is built from a list of measured and predicted phases of these elements, in the same method. Most of those were relaxed by a learned potential and then loosely by DFT, which in a few left the potential's cell as it was.", "In our tests the cohesive energies of 22 transition metals missed by 0.4 eV per atom on average, and a compound carries its elements' errors in proportion.", "A label such as O1 counts that element's sites, in the structure's order.", "The formation energy is relative to bcc K, fcc Ag, graphite and O₂ molecules.", "r²SCAN puts Cu's and Ag's filled d levels too high, so such a compound's gap is typically 0.8 to 1.5 eV too narrow, and can close."], "caution": "Some of these results are doubtful; see the notes after them.", "values": {"formation_energy_eV_per_atom": -1.424, "energy_above_hull_meV_per_atom": 0, "cohesive_energy_eV_per_atom": 4.73, "band_gap_eV": 2.68, "gap_is_direct": false, "least_direct_gap_eV": 2.69, "density_g_per_cm3": 4.0, "volume_Å3_per_atom": 14.34, "magnetic_order": "none", "dimensions_of_bonding": 3, "is_polar": false, "nearest_neighbours_Å": {"C–O": 1.27, "Ag–O": 2.09, "K–O": 2.68}, "neighbours": {"K": "9 O at 2.68 to 2.95 Å", "Ag": "2 O at 2.09 Å (174° apart) and 4 Ag (2 at 2.94 and 2 at 3.15 Å)", "C": "3 O (1 at 1.27 and 2 at 1.29 Å)", "O1": "1 C at 1.27 Å and 5 K (1 at 2.68, 2 at 2.85 and 2 at 2.95 Å)", "O2": "1 C at 1.29 Å, 1 Ag at 2.09 Å (C–O–Ag 127°) and 2 K at 2.78 and 2.87 Å"}, "shortest_distances_of_other_pairs_Å": {"K–C": 3.05}, "lowest_mixture_of_other_formulas": [{"formula": "Ag2CO3", "space_group": "P2_1/m", "share_of_atoms": 0.5, "formation_energy_eV_per_atom": -0.85, "structure_is_from": "the Materials Project"}, {"formula": "K2CO3", "space_group": "P2_1/c", "share_of_atoms": 0.5, "formation_energy_eV_per_atom": -1.914, "structure_is_from": "the Materials Project"}], "energy_above_that_mixture_meV_per_atom": -42}, "measured": ["Measured at an unlisted temperature: a = 5.775 Å, b = 5.944 Å and c = 20.389 Å (Zheng et al., Zeitschrift für Kristallographie - New Crystal Structures 215, 467, 2000; COD 8101390). The relaxed volume is 1.7% smaller. In the measured cell, the relaxed fractional coordinates put every atom within 0.06 Å of its measured place.", "Measured on KAgCO3 (phase not stated): density 3.769 g/cm³.", "Measured: volume 14.58 Å³/atom (293 K, diffraction)."], "structure": {"cell": {"a": 5.685, "b": 5.882, "c": 20.581}, "sites": [["K", "8e", 0, 0.25, 0.1808], ["Ag", "8d", 0.25, 0.3648, 0], ["C", "8e", 0, 0.25, 0.3727], ["O", "8e", 0, 0.25, 0.3108], ["O", "16f", 0.1432, 0.115, 0.4028]], "relaxed_in": "r²SCAN", "before_relaxation": {"source": "a calculated one from the Materials Project", "space_group": "Ibca", "cell": {"a": 5.861, "b": 5.938, "c": 20.478}, "sites": [["K", "8e", 0, 0.25, 0.1803], ["Ag", "8d", 0.25, 0.133, 0], ["C", "8e", 0, 0.25, 0.3769], ["O", "8e", 0, 0.25, 0.314], ["O", "16f", 0.1504, 0.1276, 0.4083]]}}, "notes_on_the_results": {"notes": ["DFT reaches this structure both by itself and after a learned potential has taken the relaxation's first steps. No distortion of lower symmetry was looked for, except any that an order of spins or orbitals brings, so the crystal may be unstable against one.", "The crystal's relaxation moved far from the starting structure.", "No other structure of this formula was found to lie lower.", "The relaxed crystal is itself among the listed phases, one from the Materials Project, and the Materials Project or the COD lists a sample in its space group.", "No moments survive from a start with parallel spins.", "The band gap is indirect, from a point near k = (0.29, 0, 0) to Γ. The least direct gap lies at Γ. Here k is in the reciprocal axes of the conventional cell."]}, "run_times": {"relaxation_and_ground_state": ["The learned potential PET-MAD, first guess at the structure, which DFT may not use (24 atoms): 16 s on 4 vCPUs (Intel Xeon).", "r²SCAN single point, 2 runs (24 atoms, 32 k-points, spin-polarised): 16 to 18 s each on 4 vCPUs (AMD EPYC).", "r²SCAN single point (24 atoms, 147 k-points): 7 s on 16 vCPUs (AMD EPYC).", "r²SCAN relaxation, 2 runs (24 atoms): 10 s (32 k-points, 6 steps) and 16 s (24 k-points, 14 steps) on 16 vCPUs (AMD EPYC).", "r²SCAN single point with band energies (24 atoms, 32 k-points, bands at 61 k-points): 13 s on 16 vCPUs (AMD EPYC).", "r²SCAN single point with band energies (24 atoms, 32 k-points, bands at 11 k-points): 12 s on 4 vCPUs (AMD EPYC).", "Together these used 16 vCPU-minutes."]}}